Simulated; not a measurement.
{"formula": "YAgZnIn", "space_group": "F-43m", "property": "plasma frequency and Fermi velocity", "method": {"name": "r²SCAN", "program": "The DFT code and BoltzTraP2 26.3.1", "known_error": "In our tests on 28 metals, its plasma frequencies missed the measured ones by 13% in the median and were mostly too high, most of all in the magnets Fe and FeSn, at 1.7 and 2.6 times the measured."}, "notes": ["BoltzTraP2 interpolated the bands from 220 irreducible k-points. The sums over the Fermi surface are at 300 K, without spin–orbit coupling. The plasma frequency is Drude's, unscreened. All electrons are taken to have one mean free path λ, which isn't calculated. Correlations that make electrons heavier are left out."], "structure": {"cell": {"a": 6.88}, "sites": [["Y", "4a", 0, 0, 0], ["Ag", "4c", 0.25, 0.25, 0.25], ["Zn", "4d", 0.75, 0.75, 0.75], ["In", "4b", 0.5, 0.5, 0.5]], "relaxed_in": "r²SCAN", "starting_structure": "a calculated one from the Alexandria database"}, "values": {"plasma_frequency_eV": 5.7, "rms_fermi_velocity_1e5_m_per_s": 9.52, "resistivity_times_mean_free_path_1e-16_ohm_m2": 14.6}, "ground_state": {"method": "r²SCAN", "program": "dft", "energy_above_hull_meV_per_atom": 61, "magnetic_order": "none"}, "notes_on_the_results": {"notes": ["On their own k-mesh, these sums have 0.28 states per eV and atom at the Fermi level."]}, "run_times": {"this_property": ["r²SCAN single point with band energies, 5 runs (4 atoms, 8×8×8 k-mesh): from 7 s (bands at 45 k-points) to 17 s (bands at 320 k-points) on 4 vCPUs (AMD EPYC), summing to 59 s.", "BoltzTraP2, band interpolation and Boltzmann transport, 3 runs (4 atoms): from 6 s (1 band, 45 irreducible k-points) to 8 s (2 bands, 220 irreducible k-points) on 4 vCPUs (AMD EPYC), summing to 22 s.", "Together these used 5.4 vCPU-minutes."]}}